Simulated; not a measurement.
{"formula": "K3(SeO4)F", "space_group": "I4/mcm", "property": "point defect", "of": {"defect": "Ni on K's site", "site_is_one_of": [["K", "4a", 0, 0, 0.25], ["K", "8h", 0.1875, 0.6875, 0]]}, "method": {"name": "r²SCAN supercell at one k-point, searched from several starting structures in PBEsol, corrected for its size, and set against HSE06's band edges", "program": "VASP 6.6.1, with our DFT code for the band edges and the permittivity, and pydefect 0.10.1 for the correction", "known_error": "Twenty-nine levels of Ti to Cu, nearly all in tetrahedral semiconductors, were 0.2 eV from measured ones on average, but both in gaps of over 3.5 eV were 0.8 too high; formation energies were 0.5 eV off for Schottky and Frenkel pairs, nearly all in halides, and a like calculation of neutral oxygen vacancies was 0.8 eV off."}, "notes": ["Charges from +3 to −1 were calculated, in a supercell of 72 atoms whose images lie 10.3 Å apart. There, at one mean-value k-point, away from Γ, VASP relaxed 25 defect structures with PBEsol, and then, with r²SCAN, the best at each charge that the defect held. A relaxation stops, often at its first step in the second functional, once it is predicted to gain under 4 meV more in the first or 8 meV in the second, and that gain is counted. One that runs out of steps may have up to 50 meV left. The size correction (after Kumagai and Oba) uses a static permittivity of 6.5 to 8.8 by axis.", "Only the nearest neighbours are listed, so longer bonds may be left out.", "The remaining notes are on the crystal's structure and ground state.", "The gap in r²SCAN is typically 20 to 30% too narrow, by our tests."], "caution": "Some of these results are doubtful; see the notes after them.", "structure": {"cell": {"a": 7.282, "c": 11.429}, "sites": [["K", "4a", 0, 0, 0.25], ["K", "8h", 0.1875, 0.6875, 0], ["Se", "4b", 0, 0.5, 0.25], ["O", "16l", 0.1286, 0.6286, 0.3356], ["F", "4c", 0, 0, 0]], "relaxed_in": "r²SCAN", "starting_structure": "a calculated one from the Materials Project"}, "values": {"stable_charges": null, "transition_levels": null, "formation_energy_with_fermi_level_at_valence_band_top_eV": null, "formation_energy_with_fermi_level_in_mid_gap_eV": null}, "ground_state": {"method": "r²SCAN", "program": "our DFT code", "energy_above_hull_meV_per_atom": 0, "magnetic_order": "none"}, "notes_on_the_results": {"notes": ["The band edges are HSE06's, by our DFT code, 6.2 eV apart. Aligned by the mean electrostatic potential, HSE06's valence-band top lies 0.85 eV below r²SCAN's, and its conduction-band bottom 0.42 eV above r²SCAN's, whose gap is 4.94 eV with the supercell's settings. Unless it is said below, a deep level stays put while those edges move, so its depth changes by that edge's shift.", "The defect's levels aren't settled, since at a charge of −1 a run didn't finish or didn't settle, and at a charge of +3 the whole cell rearranged. Started from the same rearrangement, the perfect supercell gains nothing that matters in PBEsol, so the rearrangement is the defect's own, and reaches too far for this cell.", "The study goes on without counting those runs of the defect, so none of the numbers below is settled. As the Fermi level rises through the gap, the defect's charge goes from +2 to +1, then 0, then −1. (+2/+1) lies 0.71 eV above the valence-band top and 5.50 eV below the conduction-band bottom. (+1/0) lies 4.82 eV above the valence-band top and 1.39 eV below the conduction-band bottom. (0/−1) lies 6.20 eV above the valence-band top and 0.01 eV below the conduction-band bottom.", "At a charge of +1, with two unpaired electrons and 88% of the atoms' spin on one Ni, it has 2 F at 1.98 to 2.07 Å and 4 O at 2.12 Å, where K had 2 F at 2.86 Å and 8 O at 3.02 Å (of which 4 O are now 3.66 Å away), and lies 0.5 Å off the site, and one F atom has moved 1.3 Å towards the defect's site. At a charge of 0, with one unpaired electron and 68% of the atoms' spin on one Ni, it has 4 O at 1.97 to 2.39 Å and 2 F at 2.01 to 2.08 Å, where K had 2 F at 2.86 Å and 8 O at 3.02 Å (of which 4 O are now 3.62 to 3.72 Å away), and lies 0.5 Å off the site, and one F atom has moved 1.3 Å towards the defect's site. At a charge of +2, with one unpaired electron and 79% of the atoms' spin on one Ni, it has 2 F at 1.79 to 1.84 Å and 4 O at 2.02 to 2.06 Å, where K had 2 F at 2.86 Å and 8 O at 3.02 Å (of which 4 O are now 3.63 Å away), and lies 0.5 Å off the site, and one F atom has moved 1.6 Å towards the defect's site. At a charge of −1, it has 4 O at 1.86 to 2.33 Å and 2 F at 1.99 to 2.03 Å, where K had 2 F at 2.86 Å and 8 O at 3.02 Å (of which 4 O are now 3.67 to 3.80 Å away), and lies 0.6 Å off the site, and one F atom has moved 1.4 Å towards the defect's site.", "Formation energy, not settled: 1.40 eV with the Fermi level in mid-gap (−2.42 eV at the valence-band top and 3.10 eV at the conduction-band bottom), under the conditions of growth that favour the defect most, with chemical potentials, counted from the elements at 0 K, of −1.12 eV for Ni and −2.69 eV for K, in equilibrium with solid K₂SeO₄ from the Materials Project, solid NiO from the Materials Project, solid K₂NiF₄ from the Materials Project and solid K₂SeO₃ (structure by analogy). Where the energy is below zero, the defect would form until it had moved the Fermi level.", "At a charge of 0 the defect can capture a hole from the valence-band top, which frees 4.82 eV. Its luminescence isn't settled, since its levels aren't, so these numbers are only for information. The atoms then move, by 5.5 amu^½ Å in mass-weighted distance, and give 2.17 eV to phonons, so the emission peaks at 2.65 eV. Of that relaxation, 0.48 eV is the correction for the cell's size, mostly for the ions' polarisation beyond it. The motion and its forces are only those within the cell. By the forces that set off that motion, the phonons' mean energy is 51 meV, and so the Huang–Rhys factor is 43. That makes the band 0.78 eV wide at half its height in the cold, and 0.90 eV at 300 K. The two states' parabolas cross 0.81 eV up, which is the classical barrier to capture without light. Any error in HSE06's gap passes into these energies.", "At a charge of +3, +1 and −1 at least one starting structure didn't settle, or rearranged the whole cell, and is left out. It didn't settle on every site, so a lower one may have been missed. Where Ni has a partly filled d or f shell, its levels are less sure, since r²SCAN misplaces such a shell. (0/−1) lies inside r²SCAN's own conduction band, and is in the gap only if it really stays put while that edge moves to HSE06's."]}, "run_times": {"this_property": ["Our DFT code, r²SCAN single point (18 atoms, 32 k-points): 11 s on 4 vCPUs (Intel Xeon).", "Our DFT code, HSE06 single point (18 atoms, 16 k-points): 21 s on 16 vCPUs (Intel Xeon).", "Our DFT code, r²SCAN single point with band energies (18 atoms, 75 k-points, bands at 4 k-points): 14 s on 4 vCPUs (Intel Xeon).", "Our DFT code, r²SCAN DFPT Γ-point phonons, permittivity and Born charges with their ground state (18 atoms, 32 k-points, further k-points of its own for the field's response): 17 s on 16 vCPUs (AMD EPYC).", "pydefect, finite-size charge corrections, 18 runs: 2 to 3 s each on 4 vCPUs, summing to 41 s.", "Its runs, timed or not, include those on the perfect crystal, and any on an element, but not those behind its hull of competing phases."]}}